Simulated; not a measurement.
{"formula": "BeSe", "space_group": "F-43m", "property": "an insulator's gap by GW with its levels iterated, and r²SCAN's screening held", "method": {"name": "evGW₀, starting from the crystal as relaxed in r²SCAN", "program": "VASP 6.6.1; our DFT code", "as_run": ["evGW₀, by VASP on top of our DFT code's G₀W₀, on the structure that r²SCAN relaxed in our DFT code, without spin–orbit coupling or phonons. The levels in G are iterated, while the orbitals and the screening stay r²SCAN's."], "by_quantity": ["band gap, least direct gap: evGW₀"], "in_general": "The quasiparticle levels are put back into the Green's function until they reproduce themselves, while the orbitals and the screening stay r²SCAN's. That suits s and p semiconductors, and fails where r²SCAN's bands are poor. Spin–orbit coupling and phonons are left out. On nine simple solids it missed measured gaps, with phonons' effect removed, by 0.1 eV on average and 0.4 at worst. Our DFT code calculates the first step and VASP the further cycles. Our own scripts extrapolate the first step in plane waves and k-points, add the cycles' change, and interpolate onto denser bands."}, "notes": ["evGW₀, by VASP on top of our DFT code's G₀W₀, on the structure that r²SCAN relaxed in our DFT code, without spin–orbit coupling or phonons. The levels in G are iterated, while the orbitals and the screening stay r²SCAN's.", "Convergence: the first step is our DFT code's, extrapolated in its k-mesh and basis. What the cycles add to it is VASP's, on 64 k-points with the screening cut off at 100 eV. The numerical error is about ±0.10 eV, its largest part from the first step's extrapolations."], "structure": {"cell": {"a": 5.163}, "sites": [["Be", "4a", 0, 0, 0], ["Se", "4c", 0.25, 0.25, 0.25]], "relaxed_in": "r²SCAN", "starting_structure": "a calculated one from the Materials Project"}, "values": {"band_gap_by_evGW₀_in_eV": 4.39, "least_direct_gap_by_evGW₀_in_eV": 6.2}, "notes_on_the_results": {"notes": ["Band gap by evGW₀: 4.39 eV, indirect, from Γ to X. The least direct gap is 6.20 eV, at Γ.", "Between the two edge states r²SCAN gives a gap of 3.13 eV, one step of GW from it gives 4.28 and evGW₀ gives 4.39.", "One step keeps only the share Z of the correction, 0.81 at the top and 0.83 at the bottom, and iterating the levels restores part of the rest."], "on_the_method": {"caveats": ["The numerical error is about ±0.10 eV, its largest part from the first step's extrapolations."], "uncertainty_of_the_calculation": {"band gap": "0.1 eV"}}}, "run_times": {"this_calculation": ["Our DFT code, G₀W₀@r²SCAN quasiparticle energies with their ground state, 6 runs (2 atoms): from 2 s (16 k-points, 87 bands, 100 eV screening cutoff) to 84 s (16 k-points, 1,158 bands, 600 eV screening cutoff) on 4 vCPUs, summing to 3.2 min.", "Our DFT code, r²SCAN single point with band energies (2 atoms, 7×7×7 k-mesh, bands at 9 k-points): 1 s on 4 vCPUs (AMD EPYC)."]}}